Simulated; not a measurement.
{"series": "Gd on Si's site in different crystals", "what_changes": "the host, in order of its band gap", "about": "These values are gathered from the members' own records, and the series may have further members that aren't given here. A pair of members is compared in the methods that have both. The methods disagree on it if two put it in opposite orders, each by more than any stated margin, and it's otherwise too close to tell if one is within that margin. Signs are counted likewise. A percentage is null where the mean size is within the margin. Agreement between methods doesn't show that they're right.", "quantities": [{"quantity": "the donor level, at which it stops being positive, in eV below the conduction-band bottom", "methods_and_checks": ["Each member is one guest atom in a supercell at one k-point, corrected for the cell's size, and usually by a larger cell in r²SCAN, which in narrow gaps has four. With VASP its structures were searched for in PBEsol and relaxed in r²SCAN, with rVV10 where that is named. The hybrids HSE06 and DD-RSH-CAM, in our DFT code, start mainly from those and from each other's, and r²SCAN's levels are set against HSE06's band edges, so the three aren't independent. Spin–orbit coupling is left out. Where an element has several sites, members may be on different ones. A value that isn't settled is left out, and the members' own records have further doubts. On 104 measured levels r²SCAN was 14% of the gap off on average, which passed our mark. It missed on 3d metals on a site and in Ge. On 105 measured levels HSE06 was 13% of the gap off on average, which passed our mark. It missed on 3d metals on a site, on interstitials and in Ge. On 98 measured levels DD-RSH-CAM was 16% of the gap off on average, which passed our mark. It missed on 3d metals on a site, on interstitials, in Ge, on single acceptors, on interstitial hydrogen and on 3d metals. The tests of the method as it's run here weren't blind: the calculation, and our rules for which values count, were refined after results on those cases had been seen, though nothing was fitted to them. In earlier blind tests against measurement, all three passed our mark on hydrogen and missed it on single donors, and r²SCAN passed it on 3d metals and missed it on single acceptors. A level in the gap is never negative, so the tally of signs says nothing here."], "members": [{"member": "GeSi3 (P-4m2)", "note": "Its 4f electrons are held in the core.", "r²SCAN": 0.64, "HSE06": 0.7, "DD-RSH-CAM": 0.66}, {"member": "GeSi (F-43m)", "note": "Its 4f electrons are held in the core.", "r²SCAN": 0.72, "HSE06": 0.75, "DD-RSH-CAM": 0.7}, {"member": "Si (Fd-3m)", "note": "Its 4f electrons are held in the core.", "r²SCAN": 0.62, "HSE06": 0.69, "DD-RSH-CAM": 0.66}, {"member": "SiC (F-43m)", "note": "It isn't settled in r²SCAN. Its 4f electrons are held in the core.", "HSE06": 1.8, "DD-RSH-CAM": 1.83}, {"member": "SiC (P6_3mc)", "note": "Its 4f electrons are held in the core.", "r²SCAN": 2.62, "HSE06": 2.84, "DD-RSH-CAM": 2.87}, {"member": "Si2CN4 (Aea2)", "note": "It is (+3/0) in HSE06 and DD-RSH-CAM. It isn't settled in r²SCAN. Its 4f electrons are held in the core.", "HSE06": 5.44, "DD-RSH-CAM": 6.3}, {"member": "Si3N4 (P6_3/m)", "note": "None is counted, though there may be one, in r²SCAN. It isn't settled in HSE06 and DD-RSH-CAM. Its 4f electrons are held in the core. At a charge of +2 the larger supercell gave no usable energy for its lowest state."}, {"member": "ZrSiO4 (I4_1/amd)", "note": "It isn't settled in r²SCAN. Its 4f electrons are held in the core.", "HSE06": 4.7, "DD-RSH-CAM": 5.28}, {"member": "Si3N4 (P31c)", "note": "It is (+1/−1) in each method. Its 4f electrons are held in the core.", "r²SCAN": 4.32, "HSE06": 4.29, "DD-RSH-CAM": 4.77}, {"member": "Si2ON2 (Cmc2_1)", "note": "It is (+3/0) in HSE06 and DD-RSH-CAM. It isn't settled in r²SCAN. Its 4f electrons are held in the core.", "HSE06": 5.88, "DD-RSH-CAM": 6.51}, {"member": "HfSiO4 (I4_1/amd)", "note": "It isn't settled in r²SCAN. Its 4f electrons are held in the core.", "HSE06": 5.48, "DD-RSH-CAM": 6.1}, {"member": "SiO2 (P3_221)", "note": "It is (+1/−1) in HSE06. It isn't settled in r²SCAN. Its 4f electrons are held in the core. It was also given starting structures that our other runs suggested, which other members may have lacked.", "HSE06": 6.09, "DD-RSH-CAM": 7.3}], "agreement": {"margin": 0.05, "all methods": {"on_each_member's_sign": {"agree": 11, "disagree": 0}, "on_each_pair's_order": {"agree": 51, "disagree": 0, "too_close_to_tell": 4}}, "DD-RSH-CAM against HSE06": {"on_each_member's_sign": {"agree": 11, "disagree": 0}, "on_each_pair's_order": {"agree": 51, "disagree": 0, "too_close_to_tell": 4}, "mean_difference": 0.393, "mean_absolute_difference_as_percent_of_the_mean_size": 11.8, "mean_absolute_difference_in_changes_between_members_as_percent_of_their_mean_size": 19.2}, "r²SCAN against HSE06": {"on_each_member's_sign": {"agree": 5, "disagree": 0}, "on_each_pair's_order": {"agree": 8, "disagree": 0, "too_close_to_tell": 2}, "mean_difference": -0.07, "mean_absolute_difference_as_percent_of_the_mean_size": 4.4, "mean_absolute_difference_in_changes_between_members_as_percent_of_their_mean_size": 5.8}}}, {"quantity": "the acceptor level, at which it turns negative, in eV above the valence-band top", "methods_and_checks": ["Each member is one guest atom in a supercell at one k-point, corrected for the cell's size, and usually by a larger cell in r²SCAN, which in narrow gaps has four. With VASP its structures were searched for in PBEsol and relaxed in r²SCAN, with rVV10 where that is named. The hybrids HSE06 and DD-RSH-CAM, in our DFT code, start mainly from those and from each other's, and r²SCAN's levels are set against HSE06's band edges, so the three aren't independent. Spin–orbit coupling is left out. Where an element has several sites, members may be on different ones. A value that isn't settled is left out, and the members' own records have further doubts. On 104 measured levels r²SCAN was 14% of the gap off on average, which passed our mark. It missed on 3d metals on a site and in Ge. On 105 measured levels HSE06 was 13% of the gap off on average, which passed our mark. It missed on 3d metals on a site, on interstitials and in Ge. On 98 measured levels DD-RSH-CAM was 16% of the gap off on average, which passed our mark. It missed on 3d metals on a site, on interstitials, in Ge, on single acceptors, on interstitial hydrogen and on 3d metals. The tests of the method as it's run here weren't blind: the calculation, and our rules for which values count, were refined after results on those cases had been seen, though nothing was fitted to them. In earlier blind tests against measurement, all three passed our mark on hydrogen and missed it on single donors, and r²SCAN passed it on 3d metals and missed it on single acceptors. A level in the gap is never negative, so the tally of signs says nothing here."], "members": [{"member": "GeSi3 (P-4m2)", "note": "Its 4f electrons are held in the core.", "r²SCAN": 0.55, "HSE06": 0.44, "DD-RSH-CAM": 0.4}, {"member": "GeSi (F-43m)", "note": "Its 4f electrons are held in the core.", "r²SCAN": 0.5, "HSE06": 0.42, "DD-RSH-CAM": 0.39}, {"member": "Si (Fd-3m)", "note": "Its 4f electrons are held in the core.", "r²SCAN": 0.72, "HSE06": 0.62, "DD-RSH-CAM": 0.6}, {"member": "SiC (F-43m)", "note": "Its 4f electrons are held in the core.", "r²SCAN": 1.21, "HSE06": 1.0, "DD-RSH-CAM": 1.19}, {"member": "SiC (P6_3mc)", "note": "Its 4f electrons are held in the core.", "r²SCAN": 1.0, "HSE06": 0.8, "DD-RSH-CAM": 0.99}, {"member": "Si2CN4 (Aea2)", "note": "It rests on a trapped carrier's orbital in r²SCAN. Its 4f electrons are held in the core.", "r²SCAN": 1.51, "HSE06": 0.85, "DD-RSH-CAM": 1.77}, {"member": "Si3N4 (P6_3/m)", "note": "Its 4f electrons are held in the core. At a charge of +2 the larger supercell gave no usable energy for its lowest state.", "r²SCAN": 1.27, "HSE06": 0.99, "DD-RSH-CAM": 1.6}, {"member": "ZrSiO4 (I4_1/amd)", "note": "It rests on a trapped carrier's orbital in r²SCAN. Its 4f electrons are held in the core.", "r²SCAN": 2.07, "HSE06": 1.79, "DD-RSH-CAM": 2.73}, {"member": "Si3N4 (P31c)", "note": "It is (+1/−1) in each method. Its 4f electrons are held in the core.", "r²SCAN": 1.81, "HSE06": 1.84, "DD-RSH-CAM": 2.49}, {"member": "Si2ON2 (Cmc2_1)", "note": "It rests on a trapped carrier's orbital in r²SCAN. Its 4f electrons are held in the core.", "r²SCAN": 1.68, "HSE06": 1.06, "DD-RSH-CAM": 2.18}, {"member": "HfSiO4 (I4_1/amd)", "note": "It rests on a trapped carrier's orbital in r²SCAN. Its 4f electrons are held in the core.", "r²SCAN": 2.32, "HSE06": 1.92, "DD-RSH-CAM": 3.0}, {"member": "SiO2 (P3_221)", "note": "It is (+1/−1) in HSE06. It rests on a trapped carrier's orbital in r²SCAN. Its 4f electrons are held in the core. It was also given starting structures that our other runs suggested, which other members may have lacked.", "r²SCAN": 2.6, "HSE06": 1.73, "DD-RSH-CAM": 3.79}], "agreement": {"margin": 0.05, "all methods": {"on_each_member's_sign": {"agree": 12, "disagree": 0}, "on_each_pair's_order": {"agree": 57, "disagree": 5, "too_close_to_tell": 4}}, "HSE06 against r²SCAN": {"on_each_member's_sign": {"agree": 12, "disagree": 0}, "on_each_pair's_order": {"agree": 57, "disagree": 5, "too_close_to_tell": 4}, "mean_difference": -0.315, "mean_absolute_difference_as_percent_of_the_mean_size": 22.3, "mean_absolute_difference_in_changes_between_members_as_percent_of_their_mean_size": 37.9}, "DD-RSH-CAM against r²SCAN": {"on_each_member's_sign": {"agree": 12, "disagree": 0}, "on_each_pair's_order": {"agree": 65, "disagree": 0, "too_close_to_tell": 1}, "mean_difference": 0.324, "mean_absolute_difference_as_percent_of_the_mean_size": 27.3, "mean_absolute_difference_in_changes_between_members_as_percent_of_their_mean_size": 59.9}}}, {"quantity": "formation energy from the elements at 0 K, with the Fermi level in mid-gap, in eV", "methods_and_checks": ["The guest comes from its element at 0 K, and any atom that it replaces returns to its own, so no compound limits their chemical potentials. The Fermi level is in the middle of HSE06's gap, and each method has its own lowest charge there. The elements have r²SCAN's structures and magnetic orders in each method, but for weak moments and moves worth under 0.05 eV, and any change that r²SCAN found in a larger supercell is added in each. Unless it's noted otherwise, the r²SCAN and rev-vdW-DF2 values are VASP's, shifted by our DFT code's difference from it on single points in r²SCAN. The HSE06 value comes from the same code and supercells as its levels, with no dispersion forces. The rev-vdW-DF2 value comes from single points in VASP on r²SCAN's structures and spins, at each charge within 0.5 eV of the lowest in r²SCAN. HSE06's and rev-vdW-DF2's formation energies haven't been checked against measurements."], "members": [{"member": "GeSi3 (P-4m2)", "note": "The charge in mid-gap is 0 in r²SCAN, −1 in HSE06, −1 in rev-vdW-DF2. The 4f electrons of Gd are held in the core, in the metal too, which may move all these values alike by some tenths of an eV. Its 4f electrons are held in the core.", "r²SCAN": 2.1, "HSE06": 2.21, "rev-vdW-DF2": 1.98}, {"member": "GeSi (F-43m)", "note": "The 4f electrons of Gd are held in the core, in the metal too, which may move all these values alike by some tenths of an eV. Its 4f electrons are held in the core.", "r²SCAN": 1.81, "HSE06": 1.88, "rev-vdW-DF2": 1.5}, {"member": "Si (Fd-3m)", "note": "The 4f electrons of Gd are held in the core, in the metal too, which may move all these values alike by some tenths of an eV. Its 4f electrons are held in the core.", "r²SCAN": 2.44, "HSE06": 2.57, "rev-vdW-DF2": 2.32}, {"member": "SiC (F-43m)", "note": "The charge in mid-gap is 0 in r²SCAN, −1 in HSE06, −1 in rev-vdW-DF2. The 4f electrons of Gd are held in the core, in the metal too, which may move all these values alike by some tenths of an eV. Its 4f electrons are held in the core.", "r²SCAN": 4.8, "HSE06": 4.97, "rev-vdW-DF2": 4.93}, {"member": "SiC (P6_3mc)", "note": "The 4f electrons of Gd are held in the core, in the metal too, which may move all these values alike by some tenths of an eV. Its 4f electrons are held in the core.", "r²SCAN": 3.92, "HSE06": 4.0, "rev-vdW-DF2": 4.01}, {"member": "Si2CN4 (Aea2)", "note": "The 4f electrons of Gd are held in the core, in the metal too, which may move all these values alike by some tenths of an eV. Its 4f electrons are held in the core.", "r²SCAN": 0.29, "HSE06": 0.47, "rev-vdW-DF2": 0.23}, {"member": "Si3N4 (P6_3/m)", "note": "The 4f electrons of Gd are held in the core, in the metal too, which may move all these values alike by some tenths of an eV. Its 4f electrons are held in the core. At a charge of +2 the larger supercell gave no usable energy for its lowest state.", "r²SCAN": 2.21, "HSE06": 2.21, "rev-vdW-DF2": 2.39}, {"member": "ZrSiO4 (I4_1/amd)", "note": "The shift of VASP's values is 0.29 eV upwards. The 4f electrons of Gd are held in the core, in the metal too, which may move all these values alike by some tenths of an eV. Its 4f electrons are held in the core.", "r²SCAN": 3.53, "HSE06": 3.58, "rev-vdW-DF2": 3.43}, {"member": "Si3N4 (P31c)", "note": "The 4f electrons of Gd are held in the core, in the metal too, which may move all these values alike by some tenths of an eV. Its 4f electrons are held in the core.", "r²SCAN": 2.04, "HSE06": 2.08, "rev-vdW-DF2": 2.15}, {"member": "Si2ON2 (Cmc2_1)", "note": "The 4f electrons of Gd are held in the core, in the metal too, which may move all these values alike by some tenths of an eV. Its 4f electrons are held in the core.", "r²SCAN": 1.74, "HSE06": 1.86, "rev-vdW-DF2": 1.58}, {"member": "HfSiO4 (I4_1/amd)", "note": "The shift of VASP's values is 0.49 eV upwards. The 4f electrons of Gd are held in the core, in the metal too, which may move all these values alike by some tenths of an eV. Its 4f electrons are held in the core.", "r²SCAN": 3.48, "HSE06": 3.63, "rev-vdW-DF2": 3.61}, {"member": "SiO2 (P3_221)", "note": "The 4f electrons of Gd are held in the core, in the metal too, which may move all these values alike by some tenths of an eV. Its 4f electrons are held in the core. It was also given starting structures that our other runs suggested, which other members may have lacked.", "r²SCAN": 1.27, "HSE06": 1.43, "rev-vdW-DF2": 1.02}], "agreement": {"margin": 0.1, "all methods": {"on_each_member's_sign": {"agree": 12, "disagree": 0}, "on_each_pair's_order": {"agree": 61, "disagree": 1, "too_close_to_tell": 4}}, "HSE06 against r²SCAN": {"on_each_member's_sign": {"agree": 12, "disagree": 0}, "on_each_pair's_order": {"agree": 62, "disagree": 0, "too_close_to_tell": 4}, "mean_difference": 0.105, "mean_absolute_difference_as_percent_of_the_mean_size": 4.3, "mean_absolute_difference_in_changes_between_members_as_percent_of_their_mean_size": 4.7}, "rev-vdW-DF2 against r²SCAN": {"on_each_member's_sign": {"agree": 12, "disagree": 0}, "on_each_pair's_order": {"agree": 62, "disagree": 0, "too_close_to_tell": 4}, "mean_difference": -0.04, "mean_absolute_difference_as_percent_of_the_mean_size": 5.9, "mean_absolute_difference_in_changes_between_members_as_percent_of_their_mean_size": 13.2}}}]}